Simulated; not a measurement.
{"property": "how strain changes a hop's barrier", "host": "rhombohedral LaAlO3", "formula": "LaAlO3", "defect": "an interstitial Ru", "symbol": "Ru_i", "method": "Plane-wave PAW DFT, in a supercell of 160 sites with one k-point away from Γ, Gaussian smearing of 0.01 eV and no symmetry, at 0 K and without vibrations, dispersion or spin–orbit coupling. The starts are the lowest form and the highest saddle of the lowest path for long-range travel that a search with elastic bands had found in r²SCAN, without strain and with an older build. r²SCAN relaxed the atoms to 0.005 eV/Å without strain, and to 0.01 at each strain of the series. The saddle, to twice those forces, came from a minimum-mode search that tested its curvature and order once but not its ends, and was mostly followed by relaxations across that mode and our own Newton steps along it. HSE06 and PBEsol each moved the atoms again, without strain. Each method has its own lattice and elastic constants, and its cutoff's middle is 570 eV in r²SCAN, 510 eV in HSE06 and 510 eV in PBEsol. Each relaxed cell was searched for lower electronic states, with an open shell's net spin held. A strained one starts from the unstrained structure and magnetic order, so another form may come lower under strain. Dipoles come from the stress less the perfect supercell's, averaged over the defect's own symmetry. Charged formation energies have Kumagai and Oba's correction, with r²SCAN's static permittivity and its slope in the strain. Their dipoles take the band edge's own slope, in place of the program's estimated offset. A barrier is a plain difference of energies.", "known_error": "This kind missed its check against measurements. The main methods missed five measured migration volumes, all small, by 93% of their mean size on average. Only one was in a host with a gap, germanium, where r²SCAN has the right sign but over twice the size. No saddle's anisotropy was checked. A migration volume can depend on the supercell's size, mostly in oxides and Ge. In r²SCAN a larger supercell changed 13 of 77 migration volumes by over 10% and 0.5 Å³, with a median of 19% among those. Ten of them were among the 32 in oxides, and two among the five in Ge.", "definitions": "Strain and stress are positive in tension. The conventional cell's a lies along x and its b in the plane of x and y, and tensors are listed as xx, yy, zz, yz, xz and xy. The elastic dipole is minus the formation energy's slope in the strain, with the atoms' chemical potentials fixed. The relaxation volume is that energy's slope in the pressure, where 1 Å³ is 6.24 meV/GPa. It's the crystal's change of volume at a fixed number of sites. An atom's listed neighbours are only its nearest, and may leave out bonds that are over about a tenth longer. A charged defect's values depend on where its electrons go, and have the Fermi level tied to the valence band's top unless they name the conduction band. Where a strain splits either edge, dipoles and slopes take its mean. The barrier is the saddle's energy over the lowest form's, which needn't lie beside it, and leaves out the defect's formation. The migration dipole is the saddle's less the mean over the lowest form's orientations, and a positive migration volume means that pressure raises the barrier. Under biaxial strain the crystal is a film on the named plane with a free face, and under uniaxial stress a bar along the named direction with free sides, both by linear elasticity. Slopes are for the printed orientation under each equivalent plane or direction. The series takes at each sign the one that lowers the energy most, as if the defect could turn, and does so for the form and the saddle separately, so it gives the easiest copy of this hop, which needn't be enough for long-range travel. The barrier's slopes hold only while a strain splits the lowest form's orientations by less than kT.", "notes": ["This host's stress is far from linear in a strain of 1%, so its elastic constants, and the volumes and slopes that rest on them, are rough.", "Another saddle on the path lay within 0.15 eV of this one, and could become the highest under strain.", "Another path's top lay within 0.15 eV of this saddle, and could come lower under strain.", "This charge needn't be the stable one at a given Fermi level.", "All the methods share a supercell and k-point that needn't have the host's symmetry. Where an unpaired electron has nearly equal orbitals to choose from, that can pick one or turn the dipole.", "The series has no value for the lowest form at a biaxial strain of -2%, a biaxial strain of -1% and a uniaxial strain of -1%, since the whole supercell distorted, so the strained host may not be stable around it.", "The test that the saddle is of first order didn't settle.", "In r²SCAN even the far atoms around the saddle moved by a mean 0.16 Å, so its dipole probably depends on the supercell.", "At some strains the program doubted the state or energy of the saddle (changed_orbitals).", "The series has no value for the saddle at a biaxial strain of -2%, a biaxial strain of +1%, a biaxial strain of +2% and a uniaxial strain of +1%, since the whole supercell distorted, so the strained host may not be stable around it."], "host_crystal": {"space_group": "R-3c", "a_b_c_Å": {"r²SCAN": [5.369, 5.369, 13.111], "HSE06": [5.359, 5.359, 13.07], "PBEsol": [5.354, 5.354, 13.05]}, "volume_per_atom_Å3": {"r²SCAN": 10.91, "HSE06": 10.83, "PBEsol": 10.8}, "bulk_modulus_GPa": {"r²SCAN": 200, "HSE06": 200, "PBEsol": 195}, "elastic_constants_in_r²SCAN_GPa": {"C11": 335, "C12": 164, "C13": 95, "C14": 47, "C24": -47, "C33": 427, "C44": 114, "C56": 47, "C66": 86}, "band_gap_eV": {"r²SCAN": 4.39, "HSE06": 5.46, "PBEsol": 3.94}, "gap_under_pressure_meV_per_GPa": {"r²SCAN": -5.9, "HSE06": -9.1, "PBEsol": -7.3}}, "lowest_form": {"charge": 1, "net_spin_μB": 1, "structure_in_r²SCAN": {"point_group_within_0.04_Å": "-1", "in_words": "One Ru lies between the sites, with 4 O at 2.02 to 2.03 Å, 2 La at 2.45 Å and 4 Al at 2.76 to 2.77 Å. The host's other largest moves are La by 0.55 Å and La by 0.55 Å. The largest moments, in μB, are 0.77 on Ru.", "nearest_atoms_Å": ["Ru 0.00 0.00 0.00", "O 0.07 1.61 1.22", "O -0.07 -1.61 -1.22", "O 1.50 0.79 -1.11", "O -1.50 -0.79 1.11", "La -1.72 1.02 -1.41", "La 1.72 -1.02 1.41", "Al -1.38 -2.40 0.00", "Al 1.38 -0.80 -2.25", "Al -1.38 0.80 2.25", "Al 1.38 2.40 0.00"]}, "Bader_charges_and_volumes_in_r²SCAN": "Ru +0.71 e and 12.1 Å³; the perfect host's Al +2.60 e and 3.0 Å³; the perfect host's La +2.14 e and 16.6 Å³; the perfect host's O -1.58 e and 11.6 Å³", "elastic_dipole_eV": {"r²SCAN": [24.3, 23.5, 29.7, -2.6, 5.7, -0.9], "HSE06": [23.2, 23.3, 30.9, -3.2, 5.9, 0.3], "PBEsol": [21.1, 22.7, 30.0, -2.4, 5.0, 1.3]}, "relaxation_volume_Å3": {"r²SCAN": 20.6, "HSE06": 20.5, "PBEsol": 20.1}, "relaxation_volume_with_the_Fermi_level_at_the_conduction_band_Å3": {"r²SCAN": 19.6, "HSE06": 19.1, "PBEsol": 18.9}}, "saddle": {"charge": 1, "net_spin_μB": 1, "structure_in_r²SCAN": {"point_group_within_0.04_Å": "1", "in_words": "One Ru lies between the sites, with 4 O at 1.96 to 2.19 Å, 1 La at 2.30 Å, 1 Al at 2.36 Å, 1 Al at 2.69 Å and 1 La at 2.74 Å. One O has 1 Al at 1.86 Å, 1 Ru at 1.96 Å and 2 La at 2.32 to 2.35 Å, and lies 0.91 Å from a site of O, which in the perfect crystal has 6 neighbours at a mean 2.42 Å. The host's other largest moves are La by 0.65 Å, O by 0.60 Å, O by 0.47 Å and O by 0.47 Å. The largest moments, in μB, are 0.63 on Ru.", "nearest_atoms_Å": ["O -0.47 0.23 -0.83", "Ru 0.47 -0.23 0.83", "Al -0.03 -1.44 -1.52", "O 1.61 1.08 1.92", "O 1.37 -1.83 -0.18", "O -1.05 0.95 1.87", "La -0.20 -1.80 2.37", "La -2.72 0.15 -0.25", "La 0.05 1.77 -2.52", "Al 0.02 2.09 0.83", "O -1.33 -0.94 -2.76", "La 2.92 0.24 -0.32", "O -2.90 -1.30 -4.76"]}, "Bader_charges_and_volumes_in_r²SCAN": "Ru +0.55 e and 12.9 Å³; O -1.34 e and 9.9 Å³", "elastic_dipole_eV": {"r²SCAN": [25.4, 27.4, 43.0, -5.2, 0.2, 9.0], "HSE06": [27.2, 22.9, 45.5, -4.1, 0.8, 9.3], "PBEsol": [23.8, 20.7, 44.8, -3.9, -0.8, 8.6]}, "relaxation_volume_Å3": {"r²SCAN": 25.3, "HSE06": 25.3, "PBEsol": 24.1}, "relaxation_volume_with_the_Fermi_level_at_the_conduction_band_Å3": {"r²SCAN": 24.4, "HSE06": 23.8, "PBEsol": 22.9}}, "hop": {"largest_moves_between_its_ends": "Ru by (1.4, 0.0, 0.1) Å", "barrier_eV": {"r²SCAN": 2.43, "HSE06": 2.5, "PBEsol": 2.32}, "migration_dipole_eV": {"r²SCAN": [1.5, 3.5, 13.3, -5.2, 0.2, 9.0], "HSE06": [4.0, -0.3, 14.7, -4.1, 0.8, 9.3], "PBEsol": [2.0, -1.2, 14.8, -3.9, -0.8, 8.6]}, "migration_volume_Å3": {"r²SCAN": 4.8, "HSE06": 4.8, "PBEsol": 4.1}, "slopes_of_the_barrier": {"meV_per_%_of_biaxial_strain": {"(0 0 1)": {"r²SCAN": 9, "HSE06": 29, "PBEsol": 63}}, "meV_per_%_of_strain_under_uniaxial_stress": {"[1 0 0]": {"r²SCAN": -16, "HSE06": -53, "PBEsol": -57}, "[1 1 0]": {"r²SCAN": -109, "HSE06": -86, "PBEsol": -95}, "[0 1 0]": {"r²SCAN": 131, "HSE06": 158, "PBEsol": 176}}}, "classical_rates_with_an_assumed_prefactor_of_1e13_per_s": {"at_400_°C": {"log10_of_hops_per_s": {"r²SCAN": -5.2, "HSE06": -5.7, "PBEsol": -4.3}, "factor_at_1_GPa_of_pressure": {"r²SCAN": 0.6, "HSE06": 0.6, "PBEsol": 0.65}, "range_of_the_methods_in_decades": 1.4}}}, "agreement_of_the_methods": "Each of the defect's volumes and slopes has 3 methods. Of the 9 that aren't close to zero, they agree on every sign, and their range is a median 14% of the largest size.", "series_in_r²SCAN": {"hydrostatic_pressure": {"volume_change_%": [-1.5, 0.0, 1.5], "pressure_GPa": [3.11, 0.0, -2.89], "lowest_form": {"mean_distance_from_Ru_to_its_4_nearest_O_Å": [2.018, 2.024, 2.03]}, "saddle": {"mean_distance_from_Ru_to_its_4_nearest_O_Å": [2.069, 2.072, 2.075]}, "barrier_eV": [2.515, 2.428, 2.336]}, "biaxial_strain_on_(0 0 1)": {"strain_%": [-2.0, -1.0, 0.0, 1.0, 2.0], "stress_GPa": [-9.87, -4.75, 0.0, 4.41, 8.51], "volume_change_per_unit_strain": 1.56, "lowest_form": {"mean_distance_from_Ru_to_its_4_nearest_O_Å": [null, null, 2.024, 2.031, 2.037]}, "saddle": {"mean_distance_from_Ru_to_its_4_nearest_O_Å": [null, 2.075, 2.072, null, null]}, "barrier_eV": [null, null, 2.428, null, null]}, "uniaxial_stress_along_[1 0 0]_unless_another_is_named": {"strain_%": [-1.0, 0.0, 1.0], "stress_GPa": [-2.92, 0.0, 3.09], "volume_change_per_unit_strain": 0.35, "lowest_form": {"direction": [null, null, "[0 1 0]"], "mean_distance_from_Ru_to_its_4_nearest_O_Å": [null, 2.024, 2.024]}, "saddle": {"direction": ["[0 1 0]", null, null], "mean_distance_from_Ru_to_its_4_nearest_O_Å": [2.07, 2.072, null]}, "barrier_eV": [null, 2.428, null]}}, "run_times": ["r²SCAN relaxation and search for lower states of the perfect supercell, in the DFT code (160 atoms): 339 s on 8 vCPUs (AMD EPYC).", "r²SCAN relaxation and search for lower states, in the DFT code (161 atoms): 327 s on 8 vCPUs (Intel Xeon).", "r²SCAN relaxations and searches for lower states under strain of the perfect supercell, in the DFT code, 4 runs (160 atoms): 477 to 950 s each on 8 vCPUs (AMD EPYC).", "r²SCAN relaxations and searches for lower states under strain, in the DFT code (161 atoms): 2,536 s on 8 vCPUs (Intel Xeon).", "r²SCAN saddle search and search for lower states, in the DFT code (161 atoms): 4,043 s on 8 vCPUs (Intel Xeon).", "r²SCAN saddle searches and searches for lower states under strain, in the DFT code (161 atoms): 10,720 s on 8 vCPUs (AMD EPYC).", "HSE06 relaxation and search for lower states of the perfect supercell, in the DFT code (160 atoms): 37 s on one H200.", "HSE06 relaxation and search for lower states, in the DFT code (161 atoms): 37 s on one H100.", "HSE06 saddle search and search for lower states, in the DFT code (161 atoms): 50 s on one H100.", "PBEsol relaxation and search for lower states of the perfect supercell, in the DFT code (160 atoms): 165 s on 8 vCPUs (AMD EPYC).", "PBEsol relaxation and search for lower states, in the DFT code (161 atoms): 296 s on 8 vCPUs (AMD EPYC 9755).", "PBEsol saddle search and search for lower states, in the DFT code (161 atoms): 427 s on 8 vCPUs (AMD EPYC 9755)."]}